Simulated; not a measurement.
{"formula": "LiC3O3N3H3Cl", "space_group": "R3m", "property": "one free layer's structure and bands, and the energy to peel it off the crystal", "method": {"name": "r²SCAN+rVV10", "program": "dft", "known_error": "In our tests its exfoliation energies lay within the wide scatter of measurements for three crystals and 35% under the one measurement for a fourth, the gaps of 11 monolayers were on average a fifth narrower than tunnelling spectra give on a substrate (which itself narrows them), and the ionisation energies of three dichalcogenides were within 0.15 eV of the usual values on a substrate, so that with the narrow gaps their affinities came out 0.4 to 0.6 eV too large, while wide-gap BN's ionisation energy was 1.5 eV too small."}, "notes": ["The layers touch through hydrogen atoms and may be held by hydrogen bonds, which hold none of the crystals in our tests.", "A layer's two faces differ, and the crystal's layers all point one way, so the free layer's energy includes that of the field across it, which the crystal lacks.", "The layer is polar, so its ionisation energies and affinities are for its lower face and then its upper one, by the heights in its structure.", "The layer's values leave out spin–orbit coupling.", "The shortest contact between the crystal's layers is H–Cl.", "The layer was relaxed with about 14 Å of vacuum between its images, keeping its symmetry, and wasn't tested for distortions or unstable vibrations. Its cell is converged to about 0.3% by its stress, with any steps made between relaxations in fixed cells.", "The space group and the ground state are the bulk crystal's, as are the sizes of the errors in the later notes, though their warnings about the method hold for the layer too.", "The remaining notes are on the crystal's structure and ground state.", "The gap in r²SCAN+rVV10 is typically 20 to 30% too narrow, by our tests."], "caution": "Some of these results are doubtful; see the notes after them.", "structure": {"free_layer": {"layer_group_in_its_standard_setting": "p3m1", "cell": {"a": 7.763, "b": 7.763, "gamma": 120.0}, "columns": ["element", "x", "y", "height_Å"], "atoms": [["Li", 0.0, 0.0, -0.713], ["C", 0.2279, 0.4557, -1.241], ["C", 0.2279, 0.7721, -1.241], ["C", 0.5443, 0.7721, -1.241], ["O", 0.1386, 0.2771, -1.385], ["O", 0.1386, 0.8615, -1.385], ["O", 0.7229, 0.8615, -1.385], ["N", 0.1352, 0.5676, -1.185], ["N", 0.4324, 0.5676, -1.185], ["N", 0.4324, 0.8648, -1.185], ["H", 0.5073, 0.0147, -1.151], ["H", 0.5073, 0.4927, -1.151], ["H", 0.9853, 0.4927, -1.151], ["Cl", 0.0, 0.0, 1.385]], "relaxed_in": "r²SCAN+rVV10"}, "bulk_crystal": {"cell": {"a": 7.701, "c": 9.199}, "sites": [["Li", "3a", 0, 0, 0], ["C", "9b", 0.105, 0.895, 0.6066], ["O", "9b", 0.1966, 0.8034, 0.606], ["N", "9b", 0.2333, 0.7667, 0.2733], ["H", "9b", 0.1559, 0.8441, 0.2709], ["Cl", "3a", 0, 0, 0.2577]], "relaxed_in": "r²SCAN+rVV10", "starting_structure": "a measured one from the Crystallography Open Database"}}, "values": {"exfoliation_energy_meV_per_Å2": 51.7, "exfoliation_energy_meV_per_atom": 190, "layer_band_gap_eV": 2.1, "layer_gap_is_direct": null, "layer_least_direct_gap_eV": 2.1, "layer_least_direct_gap_at": "M", "layer_ionisation_energy_eV": [3.3, 7.25], "layer_electron_affinity_eV": [1.2, 5.15], "layer_step_in_vacuum_level_eV": 3.95, "layer_magnetic_order": "none", "layer_thickness_between_outermost_nuclei_Å": 2.77, "layer_strain_when_freed_percent": 0.8, "layer_spacing_in_the_crystal_Å": 3.07, "shortest_contact_between_layers_Å": 2.08}, "ground_state": {"method": "r²SCAN+rVV10", "program": "dft", "energy_above_hull_meV_per_atom": 0, "magnetic_order": "none"}, "notes_on_the_results": {"notes": ["The layer's gap comes out indirect, with its valence top at Γ and its conduction bottom at M, but by under 0.1 eV, too little for the method to settle.", "The layer's gap in HSE06 isn't given, since that is set up only for a layer with a gap of its own whose two faces' vacuum levels differ by under 0.5 eV.", "The free layer's field may be why its gap is narrower than the crystal's. Its two edges would then lie towards opposite faces, and light might be only weakly absorbed between them. Neither was calculated."]}, "run_times": {"this_property": ["r²SCAN+rVV10 single point, 4 runs (14 atoms): from 9 s (81 k-points) to 17 s (9 k-points, cell with vacuum) on 4 vCPUs (AMD EPYC), summing to 53 s.", "r²SCAN+rVV10 relaxation in a fixed cell, 3 runs (14 atoms, 9 k-points, cell with vacuum): from 33 s to 37 s (both of those: 5 steps) on 4 vCPUs (AMD EPYC), summing to 1.8 min.", "r²SCAN+rVV10 single point with band energies, 2 runs (14 atoms, 9 k-points, bands at 38 k-points, cell with vacuum): 14 to 15 s each on 16 vCPUs (AMD EPYC).", "Together these used 18 vCPU-minutes."]}}